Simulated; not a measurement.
{"material": "amorphous Zn₃₄Al₂₆Sn₂₃In₁₇ oxide", "family": "amorphous oxide semiconductors", "design": {"base": "Zn", "second": "Sn", "second_percent": 23, "third": "In", "third_percent": 17, "fourth": "Al", "fourth_percent": 26}, "nominal_atomic_percent": {"Al": 10.63, "In": 6.95, "O": 59.1, "Sn": 9.41, "Zn": 13.91}, "method": "One cell of this glass, which learned potentials quenched from the melt and DFT then relaxed. One cell's values scatter about the glass's. Springs kept the hot anions from pairing. So fast a quench leaves more disorder than a real glass has, and the composition may really crystallise or unmix. VASP then calculated the cells in r²SCAN+rVV10 at one k-point, without spin. A cell counts as relaxed if no force is over 0.15 eV/Å. A learned potential proposes how the ions follow a strain or a field, and directions in which it slides are pinned. That can leave one cell's modulus a fifth too high. The moduli are Voigt's averages, an upper bound. Neighbours are counted within 1.32 times the cation's usual distance to its three nearest anions, and their means are over the cations. The mean bond length averages each kind of bond's median. The formation energy is from the elements' crystals and molecules, whose runs had their own cutoff and k-meshes, with no correction. The electrons' responses are plain r²SCAN's. ε∞ is from our DFT code, by perturbation theory on a 3×3×3 mesh, with the cells as VASP had relaxed them. The ions' part of κ is VASP's, with Born charges from a finite field at one k-point. The spectrum is VASP's, of independent electrons on a 3×3×3 mesh, with the empty bands raised by HSE06's shift. Tauc's line is fitted where α is 30,000 to 200,000 per cm, and no gap is given where it ends well below the cells' lowest transitions. The index is at 633 nm, from our DFT code's ε∞, with that spectrum's dispersion.", "check_against_measurements": {"summary": "Against measurements on dense films and bulk glasses of oxides and oxynitrides, this method's mean error, and its root-mean-square error in a change, were: density 1% low and 5% (45 cases); Young's modulus 18% low and 21% (29 cases); index 1% high and 3% (34 cases); dielectric constant κ 3% low and 37% (76 cases); Tauc gap 13% low and 23% (31 cases, and 1 with no value). Over amorphous materials of all sorts, they were 1% high and 2% for 50 bond lengths, and 1% high and 13% for 53 coordination numbers. No formation energy or thermal conductivity was compared. Those cases had ε∞ from VASP's finite field at one k-point, so the index and κ with our DFT code's ε∞ haven't been compared with measurements.", "properties": {"density": {"bar": "met", "least_change_taken_as_resolved": "12%"}, "Young's modulus": {"bar": "missed, with an error in a change of 21% (23% among films), against a bar of 11% and 64% for predicting no change", "least_change_taken_as_resolved": "26%"}, "refractive index": {"bar": "missed, with an error in a change of 4.1% among films, against a bar of 3.5% and 19% for predicting no change", "least_change_taken_as_resolved": "7%"}, "dielectric constant κ": {"bar": "missed, with an error in a change of 37% (45% among films), against a bar of 15% and 90% for predicting no change", "least_change_taken_as_resolved": "57%"}, "mean bond length": {"bar": "missed, with an error in a change of 2.7% among films, against a bar of 2% and 22% for predicting no change", "least_change_taken_as_resolved": "4%"}, "mean coordination number": {"bar": "missed, with an error in a change of 13% (15% among films), against a bar of 10% and 69% for predicting no change", "least_change_taken_as_resolved": "17%"}}}, "atoms_in_the_cell": {"Al": 11, "In": 7, "O": 61, "Sn": 10, "Zn": 14}, "density_g_per_cm3": 5.578, "youngs_modulus_gpa": 107.026, "mean_coordination": 5.0, "mean_bond_length_angstrom": 2.006, "formation_energy_ev_per_atom": -2.095, "static_dielectric_constant": 13.405, "refractive_index": 2.0, "bulk_modulus_gpa": 102.661, "shear_modulus_gpa": 40.349, "electronic_dielectric_constant": 3.85, "hse06_gap_between_levels_at_gamma_ev": 2.696, "failures": [], "structure_from_the_learned_potential": {"cubic_cell_side_angstrom": 10.768, "positions_angstrom": {"Al": [[2.336, 3.09, 9.038], [3.648, 0.281, 8.153], [0.148, 4.417, 3.179], [8.451, 2.679, 10.689], [5.471, 9.867, 0.603], [0.809, 10.574, 9.115], [10.669, 4.699, 9.857], [1.085, 1.711, 6.74], [3.989, 7.142, 7.435], [7.544, 5.893, 7.405], [7.29, 7.216, 4.823]], "In": [[2.284, 9.516, 2.479], [7.88, 4.891, 2.284], [2.911, 6.041, 10.618], [9.38, 8.426, 7.684], [6.514, 6.934, 9.874], [10.238, 5.246, 6.382], [6.184, 9.609, 8.325]], "O": [[0.047, 1.576, 5.38], [1.431, 5.884, 5.897], [10.32, 4.113, 4.75], [4.69, 10.219, 9.618], [2.732, 2.371, 1.451], [6.473, 8.797, 5.137], [8.161, 7.031, 8.602], [7.96, 9.979, 7.325], [8.359, 10.256, 1.814], [10.052, 9.676, 9.231], [8.473, 4.385, 7.068], [6.931, 9.083, 10.448], [6.537, 4.899, 8.645], [8.027, 1.64, 6.413], [5.516, 3.286, 6.496], [2.785, 2.617, 4.448], [3.701, 7.76, 3.265], [8.479, 7.561, 3.531], [1.726, 5.195, 3.051], [9.24, 9.913, 4.857], [7.473, 3.024, 1.379], [4.628, 7.332, 0.09], [3.4, 1.707, 9.179], [5.73, 0.831, 1.076], [2.817, 7.28, 8.815], [5.268, 3.2, 3.231], [5.014, 0.002, 7.016], [0.081, 5.616, 8.335], [0.196, 2.841, 2.492], [6.492, 6.068, 5.992], [3.867, 5.49, 6.983], [1.917, 8.004, 0.944], [4.018, 5.23, 1.562], [6.247, 6.176, 3.532], [7.062, 6.463, 1.096], [0.86, 7.803, 3.52], [2.576, 0.748, 6.635], [7.639, 3.972, 4.172], [5.524, 7.648, 8.09], [8.199, 1.283, 3.747], [0.44, 8.449, 6.605], [5.748, 0.617, 4.31], [3.33, 7.966, 5.972], [3.404, 4.343, 9.578], [5.925, 8.783, 2.09], [3.695, 9.999, 1.057], [0.869, 5.702, 0.185], [1.748, 3.234, 7.354], [0.16, 1.066, 8.078], [7.747, 1.952, 9.167], [2.285, 9.849, 8.476], [8.856, 6.971, 6.056], [0.731, 0.248, 2.54], [9.101, 4.245, 10.377], [9.622, 8.097, 0.819], [2.983, 10.164, 4.38], [3.855, 5.062, 4.448], [1.417, 0.273, 10.664], [9.619, 1.403, 0.262], [9.874, 5.527, 2.329], [0.894, 3.186, 10.045]], "Sn": [[0.743, 1.825, 0.881], [7.886, 8.333, 1.785], [2.464, 6.685, 4.413], [5.074, 6.9, 2.039], [0.29, 7.014, 1.586], [7.426, 10.662, 5.309], [5.817, 4.523, 4.834], [7.149, 3.027, 7.621], [3.339, 3.765, 2.805], [6.546, 1.699, 2.662]], "Zn": [[4.731, 4.475, 8.263], [3.018, 8.96, 10.164], [9.045, 0.786, 7.99], [2.723, 4.219, 6.019], [9.233, 10.198, 0.11], [4.623, 9.091, 4.68], [9.658, 0.039, 3.165], [10.072, 8.183, 4.736], [3.986, 1.042, 5.18], [3.788, 1.142, 0.307], [1.199, 1.615, 3.881], [2.038, 9.597, 6.19], [9.085, 2.613, 4.917], [1.316, 6.986, 7.679]]}}, "structure_relaxed_by_dft": {"cubic_cell_side_angstrom": 10.755, "positions_angstrom": {"Al": [[2.289, 3.102, 9.005], [3.652, 0.302, 8.139], [0.143, 4.403, 3.176], [8.422, 2.662, 10.681], [5.467, 9.868, 0.614], [0.829, 10.545, 9.089], [10.632, 4.704, 9.865], [1.067, 1.708, 6.716], [4.0, 7.147, 7.408], [7.593, 5.881, 7.375], [7.282, 7.202, 4.82]], "In": [[2.276, 9.503, 2.464], [7.866, 4.886, 2.279], [2.893, 6.038, 10.596], [9.375, 8.404, 7.69], [6.496, 6.917, 9.849], [10.28, 5.191, 6.412], [6.192, 9.626, 8.337]], "O": [[0.035, 1.536, 5.354], [1.442, 5.89, 5.905], [10.314, 4.104, 4.752], [4.694, 10.256, 9.612], [2.72, 2.371, 1.443], [6.47, 8.786, 5.131], [8.156, 7.01, 8.608], [7.966, 9.966, 7.332], [8.366, 10.239, 1.819], [10.091, 9.615, 9.23], [8.503, 4.349, 7.079], [6.906, 9.055, 10.447], [6.539, 4.875, 8.61], [8.005, 1.641, 6.41], [5.492, 3.266, 6.487], [2.771, 2.64, 4.455], [3.692, 7.768, 3.247], [8.467, 7.536, 3.523], [1.709, 5.208, 3.039], [9.217, 9.884, 4.869], [7.455, 3.019, 1.384], [4.611, 7.327, 0.082], [3.354, 1.725, 9.153], [5.717, 0.842, 1.087], [2.83, 7.267, 8.792], [5.234, 3.186, 3.234], [5.032, 0.046, 7.012], [0.075, 5.642, 8.359], [0.2, 2.828, 2.496], [6.507, 6.039, 5.986], [3.896, 5.495, 6.933], [1.918, 7.982, 0.937], [4.006, 5.221, 1.544], [6.225, 6.173, 3.535], [7.044, 6.449, 1.09], [0.861, 7.8, 3.522], [2.574, 0.774, 6.627], [7.604, 3.942, 4.16], [5.523, 7.672, 8.074], [8.179, 1.268, 3.754], [0.439, 8.459, 6.59], [5.728, 0.6, 4.308], [3.334, 7.977, 5.95], [3.364, 4.355, 9.525], [5.913, 8.779, 2.098], [3.694, 9.988, 1.057], [0.863, 5.672, 0.211], [1.674, 3.259, 7.328], [0.164, 1.059, 8.07], [7.723, 1.933, 9.162], [2.308, 9.836, 8.45], [8.848, 6.927, 6.074], [0.724, 0.234, 2.521], [9.068, 4.233, 10.374], [9.624, 8.08, 0.825], [2.968, 10.183, 4.357], [3.843, 5.079, 4.416], [1.408, 0.262, 10.65], [9.605, 1.398, 0.261], [9.855, 5.505, 2.324], [0.867, 3.186, 10.033]], "Sn": [[0.737, 1.82, 0.879], [7.873, 8.324, 1.777], [2.468, 6.696, 4.416], [5.062, 6.892, 2.03], [0.3, 6.991, 1.604], [7.413, 10.65, 5.32], [5.789, 4.52, 4.829], [7.136, 3.023, 7.618], [3.319, 3.77, 2.793], [6.531, 1.702, 2.674]], "Zn": [[4.718, 4.451, 8.229], [3.046, 8.936, 10.147], [9.034, 0.789, 7.991], [2.727, 4.209, 6.004], [9.331, 10.16, 0.152], [4.632, 9.112, 4.623], [9.653, 0.033, 3.189], [10.063, 8.164, 4.749], [3.99, 1.068, 5.189], [3.783, 1.146, 0.294], [1.221, 1.584, 3.871], [2.044, 9.598, 6.165], [9.069, 2.614, 4.907], [1.311, 7.014, 7.678]]}}, "run_times": ["r²SCAN response to a field in our DFT code, 4 runs (100 to 103 atoms): 25 to 42 s each on one H100."]}